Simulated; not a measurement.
{"formula": "LaTiO2N", "space_group": "P1", "property": "band gap", "method": {"name": "HSE06, without phonons or spin–orbit coupling, but for the values that name the coupling", "program": "dft", "known_error": "In our tests on 150 semiconductors to which it gave 1 to 4 eV, HSE06 missed the measured gap by 0.3 eV on average, and was up to about 1 eV too narrow in ionic ones."}, "notes": ["Coordinates of k are in the reciprocal axes of the conventional cell."], "caution": "The crystal's structure or ground state is in some doubt; see the notes after the results.", "structure": {"cell": {"a": 5.604, "b": 5.589, "c": 7.862, "alpha": 90.12, "beta": 89.87, "gamma": 91.03}, "sites": [["La", "1a", 0, 0, 0], ["La", "1a", -0.0042, 0.9979, 0.531], ["La", "1a", 0.5045, 0.4951, 0.5276], ["La", "1a", 0.502, 0.4914, 0.0021], ["Ti", "1a", 0.009, 0.5025, 0.763], ["Ti", "1a", 0.491, 0.9845, 0.7668], ["Ti", "1a", 0.5001, 0.9928, 0.2616], ["Ti", "1a", 1.0047, 0.4967, 0.2732], ["O", "1a", 0.2376, 0.753, 0.204], ["O", "1a", 0.2613, 0.2502, 0.24], ["O", "1a", 0.4402, -0.0466, 0.4983], ["O", "1a", 0.5557, 0.0331, 0.0129], ["O", "1a", 0.7338, 0.2478, 0.7105], ["O", "1a", 0.7281, 0.7285, 0.2614], ["O", "1a", 0.7543, 0.2242, 0.3037], ["O", "1a", 0.933, 0.4434, 0.0089], ["N", "1a", 0.2373, 0.2304, 0.7658], ["N", "1a", 0.2558, 0.7347, 0.8066], ["N", "1a", 0.7529, 0.752, 0.7475], ["N", "1a", 1.0477, 0.5256, 0.5004]], "relaxed_in": "r²SCAN", "starting_structure": "a calculated one from the Materials Project"}, "values": {"band_gap_eV": 1.51, "gap_type": "direct", "valence_top_at": "zone-boundary point k = (0, 0, 0.5)", "conduction_bottom_at": "zone-boundary point k = (0, 0, 0.5)", "least_direct_gap_eV": 1.51, "band_gap_with_spin_orbit_eV": 1.51}, "ground_state": {"method": "r²SCAN", "program": "dft", "energy_above_hull_meV_per_atom": 28, "band_gap_eV": 0.69, "magnetic_order": "none"}, "notes_on_the_results": {"notes": ["The conduction bands are as low at Γ, to within 0.01 eV.", "Spin–orbit coupling doesn't change the gap in r²SCAN on this structure, and so is taken not to change HSE06's.", "The remaining notes are on the crystal's structure and ground state.", "The crystal's relaxation moved far from the starting structure.", "The crystal lies 28 meV per atom above another structure of this formula, one from the Materials Project in space group I2_12_12_1."]}, "run_times": {"this_property": ["HSE06 single point with band energies (20 atoms, 64 k-points, bands at 1 k-point): 1.7 min on 16 vCPUs (Intel Xeon).", "r²SCAN+SOC single point with band energies (20 atoms, 64 k-points, with a search for the band edges over many further k-points): 2.1 min on 16 vCPUs (Intel Xeon).", "Together these used 62 vCPU-minutes.", "Of these, the runs added for a study of the band edges with spin–orbit coupling (methods run: r²SCAN+SOC) used 34 vCPU-minutes.", "A calculation may also rest on runs that weren't added for it."]}}